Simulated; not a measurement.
{"formula": "Yb2ZnOsO6", "space_group": "C2/m", "property": "magnetic moments under pressure", "method": {"name": "r²SCAN, from cells of slightly less and more volume with the shape and atoms relaxed, at 0 K", "program": "dft", "known_error": "In our tests of r²SCAN on three strongly magnetic metals, the net moment's fall with pressure was within 12% of the measured one in two of them, but three times too small in YFe₂, and in 29 crystals whose d ln m/d ln V was 1 or more, another meta-GGA found no magnetic order in half, and typically differed by a factor of two in the rest."}, "notes": ["The values leave out spin–orbit coupling.", "The remaining notes are on the crystal's structure and ground state.", "r²SCAN binds trivalent Yb too weakly, by about 0.6 eV for each Yb atom beyond its usual error, and divalent YbCl₂ by 0.4, in our tests against measurement. It also puts Yb's filled 4f levels too high, which narrows the gap of a compound of divalent Yb or closes it.", "The magnetic orders were compared without spin–orbit coupling, which is strong on Os, and can change which is lowest.", "r²SCAN can give a metal moments that are too large, or that the real one lacks, and can choose the wrong order."], "caution": "The crystal's structure or ground state is in some doubt; see the notes after the results.", "structure": {"cell": {"a": 9.558, "b": 5.425, "c": 5.461, "beta": 124.24}, "sites": [["Yb", "4i", 0.249, 0, 0.7216], ["Zn", "2a", 0, 0, 0], ["Os", "2d", 0, 0.5, 0.5], ["O", "4i", 0.2646, 0, 0.1465], ["O", "8j", 0.0687, 0.2521, 0.3244]], "relaxed_in": "r²SCAN", "starting_structure": "a calculated one from the Alexandria database"}, "values": {"log_moment_slope_with_log_volume": 0.12, "hydrostatic_bulk_modulus_GPa": 158}, "ground_state": {"method": "r²SCAN", "program": "dft", "energy_above_hull_meV_per_atom": 81, "magnetic_order": "antiferromagnetic"}, "notes_on_the_results": {"notes": ["With 2% less and more volume (steps of 0.02 in ln V), and the shape and atoms relaxed, in the same magnetic order, the pressure changes by +3.34 and −2.98 GPa, which is a bulk modulus of 158 GPa. Each 1% of volume changes a by 0.40%, b by 0.35% and c by 0.08%, and the angles too.", "The integral of the spin density's size, which is 0.40 μB per atom, changes by −0.24% when squeezed and by +0.22% when stretched, so d ln m/d ln V is 0.12.", "The remaining notes are on the crystal's structure and ground state.", "In its magnetic order, a distortion strains the crystal by up to 0.3% and shifts atoms by up to 0.01 Å, which is averaged out in the structure that is given.", "With an open 4f shell on Yb, the crystal may really have a gap: in our tests r²SCAN left none in NaYbS₂, to which HSE06 gave 2.2 eV."]}, "run_times": {"this_property": ["r²SCAN relaxation in a fixed cell, 9 runs (20 atoms, 405 k-points, spin-polarised): from 7.9 min (3 steps) to 38 min (5 steps) on 16 vCPUs (Intel Xeon), summing to 2.6 h."]}}